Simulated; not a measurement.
{"material": "TiMn₂ on SiGe(001)", "family": "metallic compounds on silicon and germanium", "design": {"semiconductor": "SiGe", "face": "(001)", "contact": "TiMn2"}, "method": "Our DFT code. The contact is strained by up to 7% to fit the semiconductor's face, in up to eight orientations. For each, the learned potential PET-MAD searches where the two crystals end and how their outer atoms lie. Cells are ranked by its interface energy plus its energy for straining 1 nm of the contact. The lowest four, of those within 0.4 J/m² of the lowest, are relaxed in r²SCAN with PAW at 480 eV. Each alternates semiconductor and contact, with no vacuum and two interfaces, which are searched separately. Unless the face is polar, its barrier is the mean of the two. The electrostatic potential in the semiconductor's middle places the bulk's HSE06 band edges against r²SCAN's Fermi level, and the result is the mean over the cells. A cell's k-mesh is shifted to leave out the zone's centre and its other high-symmetry points, so that r²SCAN's narrow gap holds the Fermi level back less. VASP supplied the edges' small steps from the k-mesh to the true extrema, and the valence edge's rise by spin–orbit coupling.", "check_against_measurements": {"summary": "This method failed its comparison with measurements on such contacts. Against published barriers of 12 compound contacts on Si and Ge, half of them sputtered nitrides and most with one reading, it was 0.30 eV off (root mean square). The difference between two contacts was 0.36 eV off, which is worse than the 0.26 eV of predicting none, and had the right sign in only 7 of 18 pairs that differ by 0.2 eV or more. Three of the nitrides, including the worst miss, had an amorphous layer at the interface, which the calculation lacks, but it fails without them too. SiGe and interface energies are unchecked. So these values are this method's, and aren't known to be a real contact's.", "properties": {}}, "no_result": "1 of its 1 cells gave no result, as their electrons didn't reach self-consistency, their distances or energies were impossible, or their runs were lost.", "run_times": ["structure search with the learned potential PET-MAD (228 atoms): 1,260 s on 16 vCPUs (AMD EPYC)."]}